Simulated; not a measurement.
{"material": "amorphous Hf₈₃Si₁₀La₇ oxide", "family": "amorphous high-κ oxides", "design": {"base": "Hf", "second": "La", "second_percent": 7, "third": "Si", "third_percent": 10, "fourth": null, "fourth_percent": 0, "nitrogen": 0}, "nominal_atomic_percent": {"Hf": 27.99, "La": 2.36, "O": 66.27, "Si": 3.37}, "method": "One cell of this glass, which learned potentials quenched from the melt and DFT then relaxed. One cell's values scatter about the glass's. Springs kept the hot anions from pairing. So fast a quench leaves more disorder than a real glass has, and the composition may really crystallise or unmix. VASP then calculated the cells in r²SCAN+rVV10 at one k-point, without spin. A cell counts as relaxed if no force is over 0.15 eV/Å. A learned potential proposes how the ions follow a strain or a field, and directions in which it slides are pinned. That can leave one cell's modulus a fifth too high. The moduli are Voigt's averages, an upper bound. Neighbours are counted within 1.32 times the cation's usual distance to its three nearest anions, and their means are over the cations. The mean bond length averages each kind of bond's median. The formation energy is from the elements' crystals and molecules, whose runs had their own cutoff and k-meshes, with no correction. The electrons' responses are plain r²SCAN's. The spectrum is of independent electrons on a finer mesh, with the empty bands raised by HSE06's shift. Tauc's line is fitted where α is 30,000 to 200,000 per cm, and no gap is given where it ends well below the cells' lowest transitions. The index is at 633 nm, from ε∞ in a finite field, with that spectrum's dispersion.", "check_against_measurements": {"summary": "Against measurements on dense films and bulk glasses of oxides and oxynitrides, this method's mean error, and its root-mean-square error in a change, were: density 1% low and 5% (45 cases); Young's modulus 18% low and 21% (29 cases); index 1% high and 3% (34 cases); dielectric constant κ 3% low and 37% (76 cases); Tauc gap 13% low and 23% (31 cases, and 1 with no value). Over amorphous materials of all sorts, they were 1% high and 2% for 50 bond lengths, and 1% high and 13% for 53 coordination numbers. No formation energy or thermal conductivity was compared.", "properties": {"density": {"bar": "met", "least_change_taken_as_resolved": "12%"}, "Young's modulus": {"bar": "missed, with an error in a change of 21% (23% among films), against a bar of 11% and 64% for predicting no change", "least_change_taken_as_resolved": "26%"}, "refractive index": {"bar": "missed, with an error in a change of 4.1% among films, against a bar of 3.5% and 19% for predicting no change", "least_change_taken_as_resolved": "7%"}, "dielectric constant κ": {"bar": "missed, with an error in a change of 37% (45% among films), against a bar of 15% and 90% for predicting no change", "least_change_taken_as_resolved": "57%"}, "Tauc gap": {"bar": "missed, with an error in a change of 23%, against a bar of 9% and 39% for predicting no change", "least_change_taken_as_resolved": "26%"}, "mean bond length": {"bar": "missed, with an error in a change of 2.7% among films, against a bar of 2% and 22% for predicting no change", "least_change_taken_as_resolved": "4%"}, "mean coordination number": {"bar": "missed, with an error in a change of 13% (15% among films), against a bar of 10% and 69% for predicting no change", "least_change_taken_as_resolved": "17%"}}}, "atoms_in_the_cell": {"Hf": 28, "La": 2, "O": 65, "Si": 3}, "density_g_per_cm3": 8.458, "youngs_modulus_gpa": 144.495, "mean_coordination": 6.0, "mean_bond_length_angstrom": 2.1, "formation_energy_ev_per_atom": -3.662, "static_dielectric_constant": 16.722, "refractive_index": 2.025, "tauc_gap_ev": 5.736, "bulk_modulus_gpa": 121.69, "shear_modulus_gpa": 55.485, "electronic_dielectric_constant": 3.99, "hse06_gap_between_levels_at_gamma_ev": 5.687, "failures": [], "structure_from_the_learned_potential": {"cubic_cell_side_angstrom": 10.843, "positions_angstrom": {"Hf": [[4.688, 7.342, 1.251], [0.818, 9.762, 7.864], [2.148, 2.9, 2.927], [3.337, 1.803, 8.474], [1.167, 9.222, 3.995], [9.469, 3.31, 10.716], [1.876, 5.216, 0.604], [9.143, 6.702, 0.333], [6.257, 7.784, 9.551], [9.023, 2.049, 7.282], [8.82, 5.651, 5.968], [6.925, 0.746, 4.169], [7.171, 7.421, 3.632], [5.853, 4.355, 3.471], [3.284, 7.053, 8.267], [6.316, 4.213, 10.402], [10.592, 5.953, 2.953], [6.662, 10.079, 1.423], [3.302, 4.437, 5.618], [9.38, 9.492, 5.745], [4.437, 1.994, 0.868], [10.228, 0.311, 2.179], [1.135, 1.56, 5.999], [0.769, 4.687, 8.339], [9.276, 2.979, 3.646], [3.922, 10.705, 3.463], [6.126, 3.661, 6.981], [6.528, 0.906, 9.203]], "La": [[2.514, 9.705, 0.108], [5.493, 9.548, 6.789]], "O": [[0.609, 7.381, 3.856], [4.945, 2.687, 9.768], [9.874, 4.779, 4.378], [7.149, 2.816, 4.144], [9.403, 3.867, 1.86], [1.579, 2.868, 7.658], [3.056, 1.16, 2.177], [7.586, 2.564, 10.238], [3.006, 1.027, 10.332], [10.296, 6.481, 9.276], [0.224, 1.961, 2.925], [8.783, 6.952, 2.318], [5.109, 0.243, 5.012], [5.48, 7.928, 4.83], [2.965, 3.515, 1.046], [10.046, 2.248, 5.469], [6.673, 8.202, 0.854], [3.348, 6.182, 4.563], [9.784, 8.68, 7.664], [8.077, 6.679, 7.587], [2.503, 5.53, 7.115], [1.813, 3.19, 4.963], [2.06, 8.548, 8.817], [8.748, 10.253, 0.669], [3.407, 8.145, 6.432], [2.334, 5.691, 9.529], [8.522, 1.133, 2.893], [7.806, 10.713, 5.81], [5.254, 7.322, 7.934], [5.733, 3.542, 1.48], [5.677, 6.267, 2.667], [0.071, 10.133, 9.784], [3.191, 8.797, 3.964], [2.112, 0.38, 4.55], [10.101, 10.088, 3.948], [4.155, 3.03, 6.978], [8.652, 0.559, 8.993], [8.235, 5.057, 10.66], [5.611, 0.836, 2.566], [5.349, 4.707, 5.474], [10.552, 5.486, 6.887], [3.983, 3.527, 3.675], [8.136, 3.867, 6.503], [1.258, 4.66, 2.568], [2.818, 6.87, 1.275], [6.17, 4.761, 8.507], [4.803, 0.523, 8.121], [6.983, 1.856, 7.432], [7.17, 9.604, 3.307], [10.167, 1.372, 0.274], [4.321, 8.254, 10.184], [0.46, 4.131, 10.39], [6.581, 9.669, 8.898], [7.418, 5.571, 4.336], [0.647, 9.18, 5.937], [8.383, 7.934, 9.773], [5.571, 6.087, 10.718], [5.724, 0.472, 0.138], [4.547, 9.402, 1.86], [1.02, 9.924, 2.024], [0.141, 6.416, 0.981], [2.167, 0.385, 7.449], [8.588, 7.76, 5.138], [10.405, 0.432, 7.006], [9.851, 3.229, 8.595]], "Si": [[9.232, 7.375, 8.45], [3.865, 7.626, 4.953], [9.576, 0.091, 10.227]]}}, "structure_relaxed_by_dft": {"cubic_cell_side_angstrom": 10.791, "positions_angstrom": {"Hf": [[4.747, 7.3, 1.06], [0.825, 9.688, 7.826], [2.118, 2.839, 2.939], [3.293, 1.808, 8.455], [1.113, 9.171, 3.938], [9.449, 3.358, 10.714], [1.888, 5.212, 0.67], [9.121, 6.753, 0.373], [6.493, 7.604, 9.275], [8.997, 2.078, 7.309], [8.616, 5.703, 5.938], [6.86, 0.742, 4.148], [7.104, 7.416, 3.586], [5.771, 4.357, 3.428], [3.332, 7.022, 8.275], [6.314, 4.156, 10.311], [10.513, 5.881, 2.997], [6.627, 9.991, 1.358], [3.23, 4.417, 5.616], [9.327, 9.459, 5.767], [4.413, 1.978, 0.866], [10.134, 0.332, 2.191], [1.124, 1.53, 5.986], [0.77, 4.741, 8.385], [9.192, 3.005, 3.722], [3.891, 10.635, 3.413], [6.078, 3.577, 6.839], [6.51, 0.85, 9.12]], "La": [[2.486, 9.598, 0.104], [5.401, 9.501, 6.74]], "O": [[0.55, 7.334, 3.919], [4.896, 2.675, 9.729], [9.849, 4.788, 4.548], [7.037, 2.814, 4.21], [9.382, 3.95, 1.962], [1.527, 2.857, 7.66], [3.016, 1.118, 2.126], [7.608, 2.551, 10.163], [2.997, 0.99, 10.29], [10.367, 6.333, 9.416], [0.174, 1.979, 2.952], [8.754, 6.957, 2.377], [5.042, 0.253, 4.97], [5.405, 7.889, 4.766], [2.97, 3.5, 1.089], [9.983, 2.24, 5.485], [6.758, 8.133, 0.697], [3.267, 6.132, 4.521], [9.837, 8.539, 7.59], [7.922, 6.656, 7.71], [2.371, 5.503, 7.099], [1.757, 3.172, 4.964], [2.011, 8.441, 8.794], [8.729, 10.206, 0.672], [3.344, 8.089, 6.402], [2.4, 5.601, 9.516], [8.445, 1.194, 2.898], [7.723, 10.629, 5.762], [5.275, 7.238, 7.763], [5.721, 3.534, 1.462], [5.657, 6.255, 2.579], [0.12, 10.122, 9.744], [3.134, 8.75, 3.911], [2.101, 0.423, 4.479], [9.987, 10.027, 3.928], [4.102, 3.002, 6.931], [8.639, 0.562, 8.949], [8.209, 5.07, 10.664], [5.564, 0.823, 2.526], [5.278, 4.742, 5.436], [10.277, 5.959, 7.108], [3.947, 3.466, 3.693], [8.114, 3.875, 6.494], [1.276, 4.636, 2.619], [2.856, 6.892, 1.221], [6.158, 4.628, 8.396], [4.775, 0.524, 8.088], [6.972, 1.814, 7.364], [7.115, 9.545, 3.25], [10.113, 1.407, 0.292], [4.325, 8.142, 9.97], [0.536, 4.065, 10.391], [6.606, 9.574, 8.773], [7.362, 5.528, 4.282], [0.67, 9.249, 5.871], [8.564, 7.881, 9.641], [5.635, 6.049, 10.514], [5.735, 0.478, 0.113], [4.578, 9.31, 1.771], [0.966, 9.878, 1.986], [0.168, 6.398, 1.066], [2.172, 0.376, 7.411], [8.414, 7.751, 5.187], [10.327, 0.423, 7.0], [9.806, 3.345, 8.583]], "Si": [[9.431, 7.087, 8.285], [3.794, 7.577, 4.908], [9.562, 0.108, 10.188]]}}, "run_times": ["melt and quench on the learned potential PET-MAD-S 1.6 (with VASP's single points, to correct its pressure), 6 runs (98 to 101 atoms): 5,216 to 7,307 s each on 4 vCPUs (AMD EPYC, Intel Xeon).", "r²SCAN+rVV10 relaxation in VASP, 6 runs (98 to 101 atoms): 445 to 1,585 s each on 16 vCPUs (AMD EPYC, Intel Xeon).", "r²SCAN response to a field in VASP, 4 runs (98 to 101 atoms): 1,376 to 3,780 s each on 16 vCPUs (AMD EPYC, Intel Xeon).", "r²SCAN+rVV10 force constants in VASP, 4 runs (98 to 101 atoms): 694 to 1,561 s each on 16 vCPUs (AMD EPYC, Intel Xeon).", "r²SCAN+rVV10 elastic constants in VASP, 6 runs (98 to 101 atoms): 1,059 to 1,490 s each on 16 vCPUs (AMD EPYC).", "HSE06 levels in VASP, 4 runs (98 to 101 atoms): 190 to 412 s each on 16 vCPUs (AMD EPYC, Intel Xeon).", "r²SCAN optical spectrum in VASP, 4 runs (98 to 101 atoms): 658 to 1,047 s each on 16 vCPUs (AMD EPYC, Intel Xeon)."]}